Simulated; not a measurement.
{"formula": "BaCuTe2S4", "space_group": "I-42m", "property": "plasma frequency and Fermi velocity", "method": {"name": "r²SCAN", "program": "The DFT code and BoltzTraP2 26.3.1", "known_error": "In our tests on 28 metals, its plasma frequencies missed the measured ones by 13% in the median and were mostly too high, most of all in the magnets Fe and FeSn, at 1.7 and 2.6 times the measured."}, "notes": ["BoltzTraP2 interpolated the bands from 726 irreducible k-points. The sums over the Fermi surface are at 300 K, without spin–orbit coupling. The plasma frequency is Drude's, unscreened. All electrons are taken to have one mean free path λ, which isn't calculated. Correlations that make electrons heavier are left out."], "structure": {"cell": {"a": 7.1, "c": 7.791}, "sites": [["Ba", "2a", 0, 0, 0], ["Cu", "2b", 0, 0, 0.5], ["Te", "4d", 0, 0.5, 0.25], ["S", "8i", 0.1928, 0.1928, 0.3363]], "relaxed_in": "r²SCAN", "starting_structure": "a calculated one from the Alexandria database"}, "values": {"plasma_frequency_eV": 3.52, "rms_fermi_velocity_1e5_m_per_s": 5.15, "resistivity_times_mean_free_path_1e-16_ohm_m2": 21.8, "lowest_plasma_frequency_eV": 1.96, "highest_plasma_frequency_eV": 4.08, "resistivity_times_mean_free_path_along_best_axis_1e-16_ohm_m2": 16.6, "resistivity_times_mean_free_path_along_worst_axis_1e-16_ohm_m2": 58.9}, "ground_state": {"method": "r²SCAN", "program": "dft", "energy_above_hull_meV_per_atom": 113, "magnetic_order": "none"}, "notes_on_the_results": {"notes": ["The plasma frequency is 4.08 eV in the ab plane and 1.96 along c, with a root mean square of 3.52. On their own k-mesh, these sums have 0.44 states per eV and atom at the Fermi level.", "The resistivity times λ is 16.6 × 10⁻¹⁶ Ω m² in the ab plane and 58.9 along c, with a harmonic mean of 21.8."]}, "run_times": {"this_property": ["r²SCAN single point with band energies (8 atoms, 6×6×6 k-mesh, bands at 46 k-points): 28 s on 4 vCPUs (Intel Xeon).", "r²SCAN single point with band energies, 6 runs (8 atoms, 6×6×6 k-mesh): from 13 s (bands at 265 k-points) to 42 s (bands at 320 k-points) on 16 vCPUs, summing to 2.4 min.", "BoltzTraP2, band interpolation and Boltzmann transport, 4 runs (8 atoms, 5 bands): from 5 s (46 irreducible k-points) to 9 s (726 irreducible k-points) on 4 vCPUs (AMD EPYC), summing to 25 s.", "Together these used 41 vCPU-minutes."]}}